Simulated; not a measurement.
{"formula": "Se2IBr", "space_group": "C2/c", "property": "refractive index and optical absorption", "method": {"name": "r²SCAN+rVV10 by independent particles, moved to HSE06's gap, without excitons, local fields, phonons or spin–orbit coupling", "program": "dft", "known_error": "In our tests on 54 crystals with direct gaps over 1.2 eV, it missed the refractive index measured below the gap by 3% on average, while Abbe numbers were about a quarter too high, and absorption near the edge was often only half the measured."}, "notes": ["Local fields would lower the index and the absorption most for light polarised perpendicular to its layers. In our tests on four layered semiconductors, that index less the one within the layers was 0.2 to 0.6 too high, so a large birefringence may be half the real one, and a small one many times too small or of the wrong sign. If p, d or f levels of I form a band edge, spin–orbit coupling mixes them, which can shrink the spread between polarisations.", "The onsets share the error of HSE06's gap. In our tests on 150 semiconductors to which it gave 1 to 4 eV, HSE06 missed the measured gap by 0.3 eV on average, and was up to about 1 eV too narrow in ionic ones."], "caution": "The crystal's structure or ground state is in some doubt; see the notes after the results.", "values": {"refractive_index_at_long_wavelengths": 3.39, "electronic_permittivity": 12.5, "refractive_index_at_589_nm": 3.65, "refractive_index_at_589_nm_by_polarisation": {"at 45° from c": 2.34, "along b": 2.29, "at 43° from a": 6.37}, "birefringence_at_long_wavelengths": 2.545, "birefringence_at_589_nm": 4.08, "abbe_number": null, "onset_of_direct_absorption_at_1_per_μm_eV": 1.17, "onset_above_band_gap_eV": 0.06, "onset_of_direct_absorption_at_10_per_μm_eV": 1.38, "direct_absorption_at_589_nm_per_μm": 56, "efficiency_of_an_ideal_solar_cell_0.5_μm_thick_by_direct_absorption_percent": 30.7}, "structure": {"cell": {"a": 8.581, "b": 8.247, "c": 8.186, "beta": 91.49}, "sites": [["Se", "8f", 0.2436, 0.1186, 0.45], ["I", "4e", 0, 0.6329, 0.25], ["Br", "4e", 0, 0.139, 0.25]], "relaxed_in": "r²SCAN+rVV10", "starting_structure": "a calculated one from the Alexandria database"}, "ground_state": {"method": "r²SCAN+rVV10", "program": "dft", "energy_above_hull_meV_per_atom": 84, "magnetic_order": "none"}, "notes_on_the_results": {"notes": ["Every transition is moved up by 0.32 eV, which makes the least direct gap 1.15 eV, as in HSE06. The band gap in HSE06 is 1.11 eV, and without phonons nothing is absorbed between the two.", "The transition across r²SCAN+rVV10's least direct gap, at Γ, is allowed: its Kane energy 2|p|²/m is 4.04 eV, as a mean over polarisations.", "Some polarisation reaches 1 per μm at 1.15 eV, and at 2.04 eV all of them do, a spread of 0.90 eV. The first polarisation lies at 21° from a and the last along b, 90° apart.", "Up to 8 eV, the mean ε₂, smoothed by 0.1 eV, has peaks of 18 at 1.5 eV and 19 at 2.1 eV.", "Light of 589 nm lies above the direct gap, so the index there is the real part of a complex one, which we haven't tested and which can change fast with the wavelength. The mean index doesn't rise from 656 nm to 486, where it is 3.90 and 2.56, so it has no Abbe number.", "The mean indices, the absorption, its onsets and the efficiency are from n and k averaged over the three principal polarisations, whose permittivities are the eigenvalues of the complex tensor. The electronic permittivity is the mean of those eigenvalues in the static limit, and so needn't be the mean index squared. At 589 nm the three polarisations have indices of 2.29, 2.30 and 6.36, and coefficients 4πk/λ of 1.1, 79 and 90 per μm. The principal polarisations aren't all linear here, so their indices differ from those of linear ones, which give the birefringence. The onsets that are given for single polarisations are for linear ones, which needn't be these. Where the polarisations differ much, a real film or powder can be far from their mean, depending on its grains' size and orientation. Strong transitions at lower photon energies push at least one polarisation's ε₁ near or below zero there. Local fields and those transitions' lifetimes would move and weaken that resonance, so the values at this wavelength are only rough.", "Sunlight (AM1.5G) offers 44.1 mA/cm² above the band gap of 1.11 eV, of which a film 500 nm thick on a mirror, with no reflection at its front, absorbs 41.0. With only the radiative loss of a perfect absorber with that gap, a film's efficiency would be 30.7%.", "The remaining notes are on the crystal's structure and ground state.", "The crystal's relaxation moved far from the starting structure.", "At its size, the gap in r²SCAN+rVV10 is typically 20 to 40% too narrow, by our tests, and can be under half the real one."]}, "run_times": {"this_property": ["HSE06 single point with band energies (8 atoms, 75 k-points, bands at 5 k-points): 14 s on 16 vCPUs (AMD EPYC).", "r²SCAN+rVV10 single point with independent-particle optics (8 atoms, 108 k-points, 106 bands, k·p interpolation between the k-points): 2.2 min on 4 vCPUs (Intel Xeon).", "r²SCAN+rVV10 single point with independent-particle optics (8 atoms, 108 k-points, 1 k-point for the optics, 15 empty bands): 73 s on 4 vCPUs (Intel Xeon).", "Together these used 18 vCPU-minutes."]}}